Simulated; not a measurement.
{"formula": "Ti3O5", "space_group": "P2/c", "property": "surface energy and band edges", "of": {"face": "(1 0 0)", "termination": "half a plane of O, with O at 0.71 Å and Ti at 1.07 Å beneath it as cut"}, "method": {"name": "r²SCAN+U (U = 1.4 eV on Ti) on a slab", "program": "dft"}, "notes": ["The cut leaves half of one plane on each side, and a face that ends in a whole plane can have very different values.", "The cut breaks 15.5 Ti–O (1.96 to 2.09 Å) bonds per nm², for the two new faces together.", "In the slab's middle, the orbitals that have a U started from the crystal's own filling. Near its faces they went on from a thinner slab's, which had started from that too. The free atoms were slightly shaken. The outer ions' other fillings weren't searched, and one may lie lower.", "The slab is bare and stoichiometric. A learned potential (PET-OMat) chose its cut and starting positions, from which r²SCAN+U relaxed it, with its middle held.", "The remaining notes are on the crystal's structure and ground state.", "r²SCAN+U can choose the wrong magnetic order, or give one to a crystal that really has none.", "A U can give moments to a compound with one d electron that really has none, as it does the metal SrVO₃, and VO₂, whose ions really pair."], "caution": "Some of these results are doubtful; see the notes after them.", "values": {"surface_energy_J_per_m2": null, "ionisation_energy_eV": null, "electron_affinity_eV": null}, "structure": {"cell": {"a": 7.153, "b": 5.14, "c": 10.041, "beta": 108.79}, "sites": [["Ti", "4g", 0.1577, 0.2355, 0.3833], ["Ti", "4g", 0.2519, 0.2498, 0.7544], ["Ti", "4g", 0.3424, 0.2535, 0.1193], ["O", "2e", 0, 0.9426, 0.25], ["O", "2f", 0.5, 0.5398, 0.25], ["O", "4g", 0.1231, 0.3973, 0.1758], ["O", "4g", 0.2195, 0.0819, 0.5667], ["O", "4g", 0.2851, 0.4054, 0.9464], ["O", "4g", 0.396, 0.092, 0.3345]], "relaxed_in": "r²SCAN+U (U = 1.4 eV on Ti)", "starting_structure": "a measured one from the Crystallography Open Database", "slab": {"atoms": 96, "thickness_A": 20.3, "surface_cell": {"a": 5.14, "b": 10.04, "gamma": 90.0}}}, "ground_state": {"method": "r²SCAN+U", "program": "dft", "energy_above_hull_meV_per_atom": 0, "magnetic_order": "antiferromagnetic"}, "notes_on_the_results": {"notes": ["Those differ slightly, which adds to the error of any difference between the runs, and can by itself fail a check.", "The slab, or the cell that it's set against, may not have kept the crystal's state of spins and orbitals. So its figures are unreliable, and none is given as a value.", "The remaining notes are on the crystal's structure and ground state.", "Against the structure on which the magnetic orders were first compared, the lowest one's relaxation shifts atoms by up to 0.05 Å."], "on_the_method": {"known_error": "None applies, since it gives no value."}}, "run_times": {"this_property": ["The learned potential PET-OMat, first guess at the structure, which DFT may not use (32 atoms): 13 s on 4 vCPUs (AMD EPYC).", "The learned potential PET-OMat, screening and relaxations of candidate slabs, 4 runs: from 81 s (at most 96 atoms, 1 face) to 9.7 min (at most 200 atoms, 4 faces) on 16 vCPUs, summing to 21 min.", "r²SCAN+U single point, 16 runs (spin-polarised): from 43 s (32 atoms, 90 k-points) to 30 min (96 atoms, 24 k-points, cell with vacuum) on 16 vCPUs (AMD EPYC), summing to 63 min.", "r²SCAN+U relaxation in a fixed cell, 11 runs (spin-polarised): from 2.6 min (32 atoms, 96 k-points, 7 steps) to 11 min (64 atoms, 15 k-points, cell with vacuum, 9 steps) on 16 vCPUs (AMD EPYC), summing to 75 min.", "r²SCAN+U single point with band energies, 5 runs (spin-polarised): from 14 s (32 atoms, 24 k-points, bands at 1 k-point) to 6.4 min (96 atoms, 18 k-points, bands at 22 k-points, cell with vacuum) on 16 vCPUs (AMD EPYC), summing to 20 min.", "HSE06 single point with band energies (32 atoms, 24 k-points, bands at 5 k-points, spin-polarised): 3.5 min on 16 vCPUs (AMD EPYC).", "HSE06 single point, with its SCF unconverged, 4 runs (64 atoms, 8 k-points, spin-polarised, cell with vacuum): 15 to 46 min each on 16 vCPUs (AMD EPYC), summing to 1.9 h.", "r²SCAN+U single point (96 atoms, 18 k-points, spin-polarised, cell with vacuum): 59 min on 16 vCPUs (AMD EPYC).", "r²SCAN+U relaxation in a fixed cell, with its SCF unconverged (64 atoms, 15 k-points, spin-polarised, cell with vacuum): 21 min on 16 vCPUs (AMD EPYC).", "r²SCAN+U relaxation in a fixed cell (64 atoms, 15 k-points, spin-polarised, cell with vacuum, 15 steps): 2.9 h on 32 vCPUs (AMD EPYC).", "Together these used 192 vCPU-hours.", "These runs were for 6 cuts of its faces together."]}}